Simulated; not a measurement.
{"formula": "Cu2PuS3", "space_group": "P2_1/m", "property": "Bader charges", "method": {"name": "r²SCAN+rVV10, with Bader's analysis of the density", "program": "our DFT code", "known_error": "In our tests on over 100 crystals, our DFT code's and VASP's mean charges of an element differed by 0.01 e in the median, and by about 0.3 e at most, in perchlorates, where our DFT code's match a calculation with all the electrons."}, "notes": ["Sites are numbered by element in the order of the structure's list, and are given only where an element's atoms differ by 0.05 e or more.", "A Bader charge is not an oxidation state: in a salt it's usually smaller, and in an alloy it also counts how the atoms share the space.", "Our own script averages the atoms' charges, and gives any maximum of the density on a bond between two like atoms of a non-metal or metalloid to those atoms.", "Electrons between the atoms, as in an electride, count as an atom's unless the density has a maximum there.", "The values leave out spin–orbit coupling.", "The remaining notes are on the crystal's structure and ground state.", "A partly filled 5f shell has several states in r²SCAN, and a calculation can end in one that is up to 0.1 eV per atom above the lowest, with another gap and another ranking of the magnetic orders.", "r²SCAN puts the filled 5f levels of plutonium too high and the empty ones too low, which can close a gap, and then makes its magnetic order unreliable.", "r²SCAN+rVV10 can give a metal moments that are too large, or that the real one lacks, and can choose the wrong order."], "caution": "The crystal's structure or ground state is in some doubt; see the notes after the results.", "structure": {"cell": {"a": 6.401, "b": 3.857, "c": 9.376, "beta": 97.53}, "sites": [["Cu", "2e", 0.1037, 0.25, 0.0759], ["Cu", "2e", 0.7449, 0.25, 0.3344], ["Pu", "2e", 0.6646, 0.25, 0.6757], ["S", "2e", 0.0406, 0.25, 0.8294], ["S", "2e", 0.2562, 0.25, 0.5251], ["S", "2e", 0.4593, 0.25, 0.1602]], "relaxed_in": "r²SCAN+rVV10", "starting_structure": "a calculated one from the Alexandria database"}, "values": {"mean_charges_e": {"Cu": 0.54, "Pu": 1.82, "S": -0.97}, "charges_of_unlike_sites_e": {"S1": -0.92, "S2": -1.06, "S3": -0.92}, "mean_basin_volumes_Å3": {"Cu": 13.0, "Pu": 18.5, "S": 23.5}}, "ground_state": {"method": "r²SCAN+rVV10", "program": "our DFT code", "energy_above_hull_meV_per_atom": 110, "magnetic_order": "ferromagnetic", "kind_of_order_is_decided_in_this_method": false}, "notes_on_the_results": {"notes": ["The remaining notes are on the crystal's structure and ground state.", "The ground state's moments on plutonium are the spins alone, without the orbital moments that spin–orbit coupling brings. The real moments on plutonium, and their order, may be quite different, or they may vanish.", "The magnetic order is undecided, since the lowest states are too close to rank with confidence."]}, "run_times": {"this_property": ["Our DFT code, r²SCAN+rVV10 single point with Bader charges (12 atoms, 432 k-points, spin-polarised): 2.4 min on 16 vCPUs (Intel Xeon)."]}}